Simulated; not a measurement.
{"formula": "C8H10Cl2MnN4O2", "space_group": "C2/c", "property": "electric field gradients and quadrupole couplings", "method": {"name": "r²SCAN+rVV10", "program": "dft", "known_error": "In our tests on 74 crystals, none a known magnet or with a U, 83 quadrupole couplings lay typically 10% from the measured ones, but small ones can be far off, and in four salts with nearly degenerate d orbitals Fe's Mössbauer splittings were mostly 1.6 to 3 times too large."}, "notes": ["The gradients are for atoms at rest. Vzz is the tensor's principal value of largest size. A coupling is the size of eQVzz/h, for the isotope's tabulated quadrupole moment Q (Stone, IAEA, INDC(NDS)-0833, 2021). A site's number counts its element's sites in the structure's order.", "The gradients are those of the magnetic state, whose order, uneven filling of the orbitals or slight distortion can give a site a gradient or an asymmetry that the structure's symmetry forbids. Where it makes a site's atoms differ, the largest is given. An NQR line leaves out the hyperfine field of that order, which would split it.", "Our tests had no ²H, and no ¹⁴N in a molecule. Where water or a CH₃, NH₃ or NH₄ group turns, a measured coupling is an average, and can be far smaller.", "The remaining notes are on the crystal's structure and ground state.", "Without a U, the gap in r²SCAN+rVV10 of a compound with moments on an open d shell can be several times too narrow.", "r²SCAN+rVV10 can choose the wrong magnetic order, or give one to a crystal that really has none."], "caution": "Some of these results are doubtful; see the notes after them.", "structure": {"cell": {"a": 17.497, "b": 7.918, "c": 9.915, "beta": 123.67}, "sites": [["Mn", "4e", 0, 0.2191, 0.25], ["C", "8f", 0.0443, 0.0375, 0.5632], ["C", "8f", 0.1612, 0.2192, 0.631], ["C", "8f", 0.1628, 0.0488, 0.8279], ["C", "8f", 0.206, 0.1691, 0.7914], ["O", "8f", 0.0774, 0.2726, 0.9482], ["N", "8f", 0.0815, 0.0165, 0.2139], ["N", "8f", 0.0806, 0.1524, 0.5159], ["H", "8f", 0.0757, 0.3571, 0.8754], ["H", "8f", 0.0803, 0.3383, 0.0338], ["H", "8f", 0.1894, 0.3132, 0.5907], ["H", "8f", 0.1939, 0.0023, 0.9504], ["H", "8f", 0.2273, 0.2804, 0.1163], ["Cl", "8f", 0.1146, 0.4212, 0.2806]], "relaxed_in": "r²SCAN+rVV10", "starting_structure": "a measured one from the Crystallography Open Database"}, "values": {"sites": {"Mn": {"Vzz_1e21_V_per_m2": -0.74, "asymmetry": 0.93, "isotope": "55Mn", "quadrupole_coupling_size_MHz": 5.89, "highest_NQR_line_MHz": 1.58}, "C1": {"Vzz_1e21_V_per_m2": 2.57, "asymmetry": 0.57}, "C2": {"Vzz_1e21_V_per_m2": 4.11, "asymmetry": 0.65}, "C3": {"Vzz_1e21_V_per_m2": 3.98, "asymmetry": 0.65}, "C4": {"Vzz_1e21_V_per_m2": 3.34, "asymmetry": 0.19}, "O": {"Vzz_1e21_V_per_m2": -14.8, "asymmetry": 0.79, "isotope": "17O", "quadrupole_coupling_size_MHz": 9.13, "highest_NQR_line_MHz": 2.5}, "N1": {"Vzz_1e21_V_per_m2": -7.66, "asymmetry": 0.15, "isotope": "14N", "quadrupole_coupling_size_MHz": 3.79, "highest_NQR_line_MHz": 2.98}, "N2": {"Vzz_1e21_V_per_m2": -7.25, "asymmetry": 0.1, "isotope": "14N", "quadrupole_coupling_size_MHz": 3.58, "highest_NQR_line_MHz": 2.78}, "H1": {"Vzz_1e21_V_per_m2": 3.92, "asymmetry": 0.12, "isotope": "2H", "quadrupole_coupling_size_MHz": 0.271, "highest_NQR_line_MHz": 0.211}, "H2": {"Vzz_1e21_V_per_m2": 3.91, "asymmetry": 0.12, "isotope": "2H", "quadrupole_coupling_size_MHz": 0.27, "highest_NQR_line_MHz": 0.211}, "H3": {"Vzz_1e21_V_per_m2": 2.75, "asymmetry": 0.05, "isotope": "2H", "quadrupole_coupling_size_MHz": 0.19, "highest_NQR_line_MHz": 0.145}, "H4": {"Vzz_1e21_V_per_m2": 2.77, "asymmetry": 0.06, "isotope": "2H", "quadrupole_coupling_size_MHz": 0.191, "highest_NQR_line_MHz": 0.146}, "H5": {"Vzz_1e21_V_per_m2": 2.65, "asymmetry": 0.06, "isotope": "2H", "quadrupole_coupling_size_MHz": 0.183, "highest_NQR_line_MHz": 0.14}, "Cl": {"Vzz_1e21_V_per_m2": 4.43, "asymmetry": 0.56, "Vzz_axis": "towards a neighbouring Mn", "isotope": "35Cl", "quadrupole_coupling_size_MHz": 8.75, "highest_NQR_line_MHz": 4.6}}}, "ground_state": {"method": "r²SCAN+rVV10", "program": "dft", "energy_above_hull_meV_per_atom": 200, "magnetic_order": "antiferromagnetic"}, "notes_on_the_results": {"notes": ["By Löwdin's projections, Cl's p orbital along the axis of Vzz holds 1.86 electrons, and the two across it 1.91 each on average. These counts move charge from anions to cations, so they compare only between sites with like neighbours, and to about 0.03 electron. In our tests an imbalance of under 0.2 electron followed the gradient poorly.", "Where the asymmetry is near 1, Vzz's sign and axis say little.", "The remaining notes are on the crystal's structure and ground state.", "Its volume ends 6% smaller than in the measured structure from which it began. The calculation leaves out thermal and zero-point expansion."]}, "run_times": {"this_property": ["r²SCAN+rVV10 single point with electric field gradients (54 atoms, 72 k-points, spin-polarised): 87 s on 16 vCPUs (AMD EPYC).", "r²SCAN+rVV10 single point (54 atoms, 72 k-points, spin-polarised): 1.8 min on 16 vCPUs (AMD EPYC).", "Together these used 51 vCPU-minutes."]}}